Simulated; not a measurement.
{"step": "a step that breaks In18–F264, Zn45–F264, Hf147–O229, Hf147–O242 and O255–H265 and forms Zn38–O242, O108–H265, Hf147–F264 and Hf179–F264, which the search gave in place of Hf–O + HF → Hf–F + H–O", "site": "one of the stack's own Hf–O bonds", "place": "1.7 Å into the amorphous HfO₂ from interface 2, amorphous InGaZn₄O₇ over amorphous HfO₂", "stack": "amorphous HfO₂ on amorphous InGaZn₄O₇", "model": "The clean cell has 263 atoms and is 11.0 × 11.0 Å in the plane. It repeats 14 Å of amorphous InGaZn₄O₇ and 12 Å of amorphous HfO₂, with no vacuum. The periodic stack has 14 Å of amorphous InGaZn₄O₇ and 12 Å of amorphous HfO₂, with two abrupt interfaces and no hydrogen. Both glasses were melted and quenched together, with walls to keep their cations from mixing, on the learned potential NEP89, and then annealed on the learned potential PET-MAD, while a restraint kept the layers from polarising along the normal. This one was chosen from 10 that r²SCAN relaxed, by their energies, gaps, built-in fields and odd coordinations. r²SCAN aged it by keeping whichever of 560 local disturbances lowered it, and relaxed its atoms and its period at a fixed area. It is one model of many possible local structures.", "method": "Plane-wave PAW DFT in our DFT code, with waves that fade out about a cutoff of 510 eV and end at 561, the one k-point (¼, ¼, ¼) and 0.01 eV of Gaussian smearing. A model of springs sketched routes for this step, with its possible partners and the sides from which they meet. PET-MAD and another learned potential followed those, and proposed 2 routes. The meta-GGA r²SCAN took a single point at each one's top, and relaxed the ends of each, with all atoms free in a fixed lattice. It ran a climbing-image nudged elastic band of five inner images on 2 of them, and the one with about the lowest top is given, with a preference for the named bonds and for low ends. The screened hybrid HSE06 then relaxed that route's ends and band again. The values in the double range-separated hybrid HISS are single points on HSE06's structures. The values in r²SCAN+rVV10 and the GGA RPBE are single points on r²SCAN's structures. The periodic images of each stage's fitted dipole are removed by this study's own model of layered dielectrics. Every functional's start, top and end were solved with a search for lower electronic states. This is one step at one site of one model, and another mechanism can be lower. The energies have no vibrations, tunnelling or temperature.", "known_errors": "Against 10 measured activation energies of H₂'s reaction with dangling bonds and of the H's loss, with zero-point terms, HSE06 was 0.35 eV off on average (16% of their size). That missed our marks, but beat predicting no change between like cases. The others' mean misses were: HISS 0.36 eV (17%), r²SCAN 0.39 eV (18%). At the Si and Ge of a channel, its barriers counted from H₂ in the gas were on average 0.33 eV too low (21%), and its energies to free an H atom 0.48 eV too high (18%). Some of the measured barriers count from H₂ dissolved in the oxide, which could move that first error by 0.1 eV (6%) either way. Those are all in Si, SiGe, SiC or SiO₂, and no other material's, passivant's or step's energy was checked. In 162 cases drawn at random, a wider search from another seed found a top over 0.1 eV lower in r²SCAN for 11, by up to 1.05 eV (65% of its barrier). In 124 cases, VASP's r²SCAN barrier on the same structures differed by 0.01 eV on average (0.9%).", "notes": ["The path was begun for the named step, so a more direct one between these ends can be much lower.", "In HSE06 and r²SCAN the step between the relaxed ends differs from its name, as O255–H265 also breaks and F264–H265 is parted at both ends.", "In r²SCAN an atom over 5 Å away moves by over 0.4 Å between the ends, so the energies may include a change in the stack itself."], "conventions": "The reaction energy is the end's less the start's. Each is this route's own local minimum, with the reactants or the products side by side, and their lowest form can lie well under it. Atoms keep their numbers in the clean stack, but for added ones and the site's own H, which follow those, and z runs across the layers. Each near atom is given in one periodic image, so a bond may cross the cell's edge. An IAO charge is an atom's charge in our DFT code's intrinsic atomic orbitals.", "bonds_in_HSE06": {"broken": ["In18–F264", "Zn45–F264", "Hf147–O229", "Hf147–O242", "O255–H265"], "formed": ["Zn38–O242", "O108–H265", "Hf147–F264", "Hf179–F264"]}, "barrier_eV": {"HSE06": 2.05, "HISS": 2.23, "r²SCAN": 1.91, "r²SCAN+rVV10": 1.92, "RPBE": 1.79}, "reverse_barrier_eV": {"HSE06": 1.02, "HISS": 1.18, "r²SCAN": 0.95, "r²SCAN+rVV10": 0.95, "RPBE": 0.68}, "reaction_energy_eV": {"HSE06": 1.02, "HISS": 1.04, "r²SCAN": 0.96, "r²SCAN+rVV10": 0.97, "RPBE": 1.11}, "eV over the neutral site alone and HF in the gas": {"start": {"HSE06": -0.29, "HISS": -0.44, "r²SCAN": -0.59, "r²SCAN+rVV10": -0.8, "RPBE": 0.33}, "top": {"HSE06": 1.76, "HISS": 1.78, "r²SCAN": 1.32, "r²SCAN+rVV10": 1.13, "RPBE": 2.12}, "end": {"HSE06": 0.73, "HISS": 0.6, "r²SCAN": 0.37, "r²SCAN+rVV10": 0.17, "RPBE": 1.44}}, "agreement_of_the_functionals": {"spread_of_the_barrier": "0.44 eV, or 21% of HSE06's barrier", "all_give_the_reaction_energy_one_sign": true}, "paths": {"HSE06": {"distance_along_it_angstrom": [0.0, 1.86, 3.89, 6.44, 8.79, 10.83, 12.67], "uncorrected_energy_eV": [0.0, 0.8, 0.86, 1.52, 2.06, 1.59, 1.02], "lengths_angstrom": {"In18–F264": [2.14, 2.18, 2.29, 2.14, 2.92, 4.18, 4.55], "Zn38–O242": [3.83, 4.03, 3.88, 3.05, 2.26, 2.31, 2.18], "Zn45–F264": [2.03, 2.24, 2.72, 2.8, 2.6, 3.05, 3.18], "O108–Hf179": [2.22, 2.18, 2.3, 2.4, 2.38, 2.4, 2.55], "O108–H265": [3.44, 2.44, 1.01, 1.0, 1.01, 0.97, 0.96], "Hf147–O229": [2.33, 2.58, 2.76, 3.23, 3.28, 3.13, 2.88], "Hf147–O242": [2.26, 2.25, 2.36, 3.76, 4.25, 4.05, 4.05], "Hf147–F264": [3.87, 3.73, 3.73, 3.86, 3.28, 2.1, 2.05], "Hf179–F264": [4.23, 3.88, 4.01, 4.06, 3.47, 2.78, 2.12], "O255–H265": [0.99, 2.22, 2.91, 2.88, 2.86, 2.93, 2.83], "F264–H265": [1.47, 1.34, 1.41, 1.51, 1.49, 1.73, 1.92]}}, "r²SCAN": {"distance_along_it_angstrom": [0.0, 0.67, 3.21, 6.12, 8.51, 10.39, 12.35], "uncorrected_energy_eV": [0.0, 0.09, 0.82, 1.54, 1.92, 1.57, 0.96], "lengths_angstrom": {"In18–F264": [2.15, 2.13, 2.29, 2.12, 3.04, 4.1, 4.56], "Zn38–O242": [3.84, 3.84, 3.86, 3.05, 2.25, 2.36, 2.15], "Zn45–F264": [2.06, 1.99, 2.62, 2.61, 2.75, 3.07, 3.18], "O108–Hf179": [2.21, 2.21, 2.3, 2.4, 2.37, 2.4, 2.53], "O108–H265": [3.45, 3.14, 1.01, 1.01, 1.0, 0.97, 0.97], "Hf147–O229": [2.34, 2.41, 2.76, 3.22, 3.3, 3.22, 2.85], "Hf147–O242": [2.27, 2.24, 2.3, 3.74, 4.26, 4.05, 4.08], "Hf147–F264": [3.9, 3.83, 3.69, 3.86, 3.16, 2.13, 2.06], "Hf179–F264": [4.3, 4.06, 3.99, 4.03, 3.48, 2.92, 2.13], "O255–H265": [0.99, 1.0, 2.89, 2.83, 2.84, 2.93, 2.81], "F264–H265": [1.49, 1.44, 1.41, 1.56, 1.58, 1.77, 1.95]}}}, "hydrogen's_vibrations_in_r²SCAN": {"moving_atoms_with_all_others_held": ["H265"], "harmonic_modes_per_cm": {"start": [768, 1093, 3084], "top": [983, 1055, 2931], "end": [699, 750, 3622]}, "note": "The top's unstable mode needs atoms that are held here, so it isn't among these, and the top's zero-point term keeps a mode too many.", "zero_point_energy_to_add_eV": {"barrier": {"H": 0.001, "D": 0.001}, "reverse_barrier": {"H": -0.006, "D": -0.004}, "reaction_energy": {"H": 0.008, "D": 0.006}}}, "rates": {"about": "Estimates as (kT/h) exp(−barrier/kT), with any zero-point term above, and with no entropy or tunnelling. They are for atoms that already lie as at that end, so the supply of a reactant isn't in them. A barrier under 0.15 eV has none, nor has a path with no top between its ends, or an end that is held or that lies over a dip. The isotope ratio is from the harmonic partition functions of the modes above. An error of 0.1 eV is a factor of 18 at 125 °C, and of 6 at 400 °C.", "forward at 125 °C": {"log10_per_second": {"HSE06": -13.0, "HISS": -15.3, "r²SCAN": -11.3, "r²SCAN+rVV10": -11.4, "RPBE": -9.8}, "spread_in_decades": 5.5, "rate_over_that_with_D_for_every_moving_H": 1.0}, "forward at 400 °C": {"log10_per_second": {"HSE06": -2.2, "HISS": -3.6, "r²SCAN": -1.2, "r²SCAN+rVV10": -1.2, "RPBE": -0.3}, "spread_in_decades": 3.3, "rate_over_that_with_D_for_every_moving_H": 1.0}, "reverse at 125 °C": {"log10_per_second": {"HSE06": 0.1, "HISS": -1.9, "r²SCAN": 1.0, "r²SCAN+rVV10": 1.0, "RPBE": 4.4}, "spread_in_decades": 6.3, "rate_over_that_with_D_for_every_moving_H": 1.2}, "reverse at 400 °C": {"log10_per_second": {"HSE06": 5.6, "HISS": 4.4, "r²SCAN": 6.1, "r²SCAN+rVV10": 6.1, "RPBE": 8.1}, "spread_in_decades": 3.7, "rate_over_that_with_D_for_every_moving_H": 1.1}}, "electrons_in_HSE06": {"gap of amorphous InGaZn₄O₇, eV": 2.47, "start": {"iao_charges": {"F264": -0.6, "H265": 0.39, "O108": -0.8, "Hf179": 1.5}}, "top": {"iao_charges": {"F264": -0.61, "H265": 0.38, "O108": -0.81, "Hf179": 1.57}}, "end": {"iao_charges": {"F264": -0.47, "H265": 0.4, "O108": -0.77, "Hf179": 1.56}}}, "ends_in_HSE06": {"start": [{"atom": "F264", "bonds_angstrom": {"Zn45": 2.028, "In18": 2.141}, "bond_angles_degrees": [97.5]}, {"atom": "H265", "bonds_angstrom": {"O255": 0.991}}, {"atom": "O108", "bonds_angstrom": {"Hf183": 2.06, "Hf146": 2.1, "Hf179": 2.216}, "bond_angles_degrees": [106.6, 118.7, 130.2]}, {"atom": "Hf179", "bonds_angstrom": {"O242": 2.048, "O209": 2.053, "O253": 2.067, "O229": 2.071, "O237": 2.118, "O108": 2.216}}], "end": [{"atom": "F264", "bonds_angstrom": {"Hf147": 2.052, "Hf179": 2.115}, "bond_angles_degrees": [120.3]}, {"atom": "H265", "bonds_angstrom": {"O108": 0.962}}, {"atom": "O108", "bonds_angstrom": {"H265": 0.962, "Hf183": 2.099, "Hf146": 2.288, "Hf179": 2.552}, "bond_angles_degrees": [99.6, 103.3, 107.8, 109.9, 114.5, 121.6]}, {"atom": "Hf179", "bonds_angstrom": {"O209": 2.013, "O253": 2.047, "O242": 2.054, "O229": 2.066, "F264": 2.115, "O237": 2.238, "O108": 2.552}}]}, "near_atoms_in_HSE06_angstrom": {"start": {"H265": [-0.66, 1.82, 0.18], "O108": [0.51, -1.18, -1.03], "F264": [-0.81, 1.03, 1.4], "O257": [-0.55, -1.51, 1.69], "Hf183": [-0.42, -2.76, -0.09], "Hf179": [2.55, -0.35, -0.76], "O242": [1.56, 1.12, 0.26], "Zn45": [0.84, -0.05, 1.87], "O255": [-0.78, 2.25, -0.71], "O211": [-2.03, 0.09, -2.2], "Hf146": [-0.42, -0.95, -2.9], "O202": [3.13, 3.14, -0.1], "O263": [-3.15, 0.66, 0.53], "In17": [2.24, 2.63, 1.73], "O224": [0.59, 1.4, -2.83], "O237": [2.37, -1.06, -2.74], "In18": [-2.26, -0.27, 2.3], "Hf151": [-2.74, 1.7, -1.2], "O133": [-1.49, -2.5, -1.94], "Hf147": [1.36, 2.72, -1.32], "O249": [0.74, 1.81, 3.02], "O253": [2.88, -2.37, -0.49], "O186": [0.65, -4.11, -1.35], "O229": [3.04, 1.25, -1.98], "O209": [4.38, 0.25, -0.05], "O126": [-2.55, 1.56, 3.31], "O99": [0.67, 4.26, -0.03], "Ga2": [-0.97, 2.45, 3.62], "Zn38": [4.04, 0.22, 3.03]}, "top, those over 0.1 Å from the start": {"H265": [0.0, 0.0, 0.0], "O108": [0.31, -0.71, -0.65], "F264": [-0.09, 1.07, 1.03], "O257": [-0.59, -1.55, 1.84], "Hf179": [2.64, -0.22, -0.67], "O242": [2.39, 0.02, 1.33], "Zn45": [1.05, -0.71, 2.55], "O255": [-0.88, 2.6, -0.79], "O211": [-1.99, 0.23, -2.23], "Hf146": [-0.4, -0.84, -2.94], "O202": [2.35, 2.01, -0.24], "O263": [-3.03, 0.57, 0.53], "In17": [1.81, 2.08, 1.77], "O224": [0.56, 1.52, -2.85], "O237": [1.78, -1.0, -2.61], "In18": [-2.26, -0.31, 2.41], "Hf151": [-2.63, 1.76, -1.08], "O133": [-1.39, -2.37, -1.93], "Hf147": [1.01, 2.96, -1.41], "O249": [0.58, 1.31, 3.36], "O253": [2.92, -2.26, -0.64], "O186": [0.7, -3.81, -1.45], "O229": [3.37, 0.87, -2.34], "O209": [4.58, 0.26, -0.26], "O126": [-2.5, 1.33, 3.64], "O99": [0.59, 4.58, -0.17], "Ga2": [-0.97, 2.26, 3.97], "Zn38": [3.95, -0.02, 2.97]}, "end, those over 0.1 Å from the start": {"H265": [-0.19, -0.23, -0.32], "O108": [0.21, -0.98, -0.77], "F264": [1.14, 1.15, -0.33], "O257": [-0.49, -1.44, 1.78], "Hf183": [-0.44, -2.85, -0.08], "Hf179": [2.66, -0.28, -0.65], "O242": [2.58, 0.25, 1.33], "Zn45": [1.13, -0.48, 2.4], "O255": [-0.83, 2.5, -0.67], "O202": [2.96, 2.92, -0.15], "O263": [-2.95, 0.52, 0.49], "In17": [2.35, 2.36, 1.73], "O224": [0.54, 1.55, -2.88], "O237": [1.87, -1.01, -2.62], "Hf151": [-2.55, 1.74, -1.16], "O133": [-1.43, -2.57, -1.99], "Hf147": [1.16, 2.93, -1.35], "O249": [0.64, 1.59, 2.87], "O186": [0.69, -3.92, -1.42], "O229": [3.23, 1.07, -2.1], "O209": [4.58, 0.16, -0.23], "O126": [-2.44, 1.58, 3.07], "O99": [0.6, 4.52, -0.12], "Zn38": [3.98, 0.05, 2.99]}}, "other_routes_in_r²SCAN": ["It came to the given one's energies again."], "run_times": ["r²SCAN relaxation in our DFT code (263 atoms): 108 s on 16 vCPUs (AMD EPYC).", "r²SCAN single point with a search for lower states in our DFT code, 4 runs (263 to 265 atoms): 173 to 344 s each on 32 vCPUs (AMD EPYC, Intel Xeon).", "sketches of the reaction's routes from a model of springs: 3 s on 2 vCPUs (AMD EPYC).", "searches for saddles and their ends with a learned potential, and not DFT (265 atoms): 40 s on one shared H100.", "r²SCAN single point in our DFT code, 2 runs (265 atoms): 74 to 131 s each on 16 vCPUs (AMD EPYC, Intel Xeon).", "r²SCAN relaxation of a reaction's end in our DFT code, 4 runs (265 atoms): 200 to 454 s each on 16 vCPUs (AMD EPYC, Intel Xeon).", "search of the reaction's routes with the learned potential PET-MAD (265 atoms): 1,494 s on 16 vCPUs (AMD EPYC).", "r²SCAN elastic band in our DFT code, 2 runs (265 atoms): 993 to 1,798 s each on 32 vCPUs (AMD EPYC, Intel Xeon).", "HSE06 relaxation in our DFT code (263 atoms): 42 s on one H200.", "HSE06 single point with a search for lower states in our DFT code (263 atoms): 1,211 s on 32 vCPUs (AMD EPYC).", "HSE06 relaxation of a reaction's end in our DFT code, 2 runs (265 atoms): 22 to 23 s each on one H200.", "HSE06 elastic band in our DFT code (265 atoms): 179 s on one H200.", "HSE06 single point with a search for lower states in our DFT code, 3 runs (265 atoms): 61 to 65 s each on one H200.", "HISS single point with a search for lower states in our DFT code, 3 runs (265 atoms): 77 to 85 s each on one H200.", "HISS single point with a search for lower states in our DFT code (263 atoms): 1,617 s on 32 vCPUs (AMD EPYC).", "RPBE single point with a search for lower states in our DFT code, 4 runs (263 to 265 atoms): 95 to 125 s each on 32 vCPUs (AMD EPYC, Intel Xeon).", "r²SCAN+rVV10 single point with a search for lower states in our DFT code, 4 runs (263 to 265 atoms): 114 to 174 s each on 32 vCPUs (AMD EPYC, Intel Xeon).", "r²SCAN displacements of hydrogen in our DFT code, 3 runs (265 atoms): 250 to 588 s each on 16 vCPUs (AMD EPYC, Intel Xeon)."]}